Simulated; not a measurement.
{"formula": "Sr4YbF10", "space_group": "I4/mmm", "property": "Bader charges", "method": {"name": "r²SCAN, with Bader's analysis of the density", "program": "our DFT code", "known_error": "In our tests on over 100 crystals, our DFT code's and VASP's mean charges of an element differed by 0.01 e in the median, and by about 0.3 e at most, in perchlorates, where our DFT code's match a calculation with all the electrons."}, "notes": ["A Bader charge is not an oxidation state: in a salt it's usually smaller, and in an alloy it also counts how the atoms share the space.", "Our own script averages the atoms' charges, and gives any maximum of the density on a bond between two like atoms of a non-metal or metalloid to those atoms.", "Electrons between the atoms, as in an electride, count as an atom's unless the density has a maximum there.", "The values leave out spin–orbit coupling.", "The remaining notes are on the crystal's structure and ground state.", "r²SCAN binds trivalent Yb too weakly, by about 0.6 eV for each Yb atom beyond its usual error, and divalent YbCl₂ by 0.4, in our tests against measurement."], "caution": "The crystal's structure or ground state is in some doubt; see the notes after the results.", "structure": {"cell": {"a": 4.056, "c": 28.747}, "sites": [["Sr", "4e", 0, 0, 0.1993], ["Sr", "4e", 0, 0, 0.4021], ["Yb", "2a", 0, 0, 0], ["F", "4d", 0, 0.5, 0.25], ["F", "8g", 0, 0.5, 0.0471], ["F", "8g", 0, 0.5, 0.1485]], "relaxed_in": "r²SCAN", "starting_structure": "a guess, made by putting other elements into another crystal's structure, and relaxing or resizing it with learned potentials"}, "values": {"mean_charges_e": {"Sr": 1.72, "Yb": 1.74, "F": -0.86}, "mean_basin_volumes_Å3": {"Sr": 16.2, "Yb": 15.2, "F": 15.5}}, "ground_state": {"method": "r²SCAN", "program": "our DFT code", "energy_above_hull_meV_per_atom": 5, "magnetic_order": "none"}, "notes_on_the_results": {"notes": ["The remaining notes are on the crystal's structure and ground state.", "r²SCAN puts ytterbium's filled 4f states too high, which often closes a gap. In that functional the crystal's electrons nearly fill whole bands, so the real one may well be a semiconductor.", "Spin–orbit coupling takes the ground state's density of states at the Fermi level from 0.14 to 0.53 per eV per atom. So large a change may come from a sharp peak, and is then unreliable."]}, "run_times": {"this_property": ["Our DFT code, r²SCAN single point with Bader charges (15 atoms, 400 k-points): 49 s on 4 vCPUs (Intel Xeon)."]}}